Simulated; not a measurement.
{"film": "amorphous SrTiO₃", "guest": "Ag", "method": "Plane-wave PAW DFT in our DFT code, at Γ, in fixed periodic cells with one added atom of the guest. Many starts were proposed by a learned potential, and r²SCAN found every structure here, with a cutoff of 330 eV, coarse grids and a held total spin. Energies are single points at those structures, with a free spin and the program's search for lower electronic states, in r²SCAN, r²SCAN+rVV10 and PBEsol at 570 eV, and in HSE06 and DD-PBE0 at 510 eV. (The cutoffs are smooth, and the program's warnings quote their upper ends, 10% higher.) Another method may prefer another site, spin or path than r²SCAN's. DD-PBE0 is PBE0 with 1/ε∞ of exact exchange, here 0.26. A full shell with a wide gap was tested for a magnetic state only in r²SCAN. There is no spin–orbit coupling, and no thermal or zero-point term. A cell's highest filled and lowest empty Kohn–Sham levels are given where they lie at the guest, shifted for its images, which can put them outside the gap.", "cells": "The film is modelled by 6 periodic cells, with no surface, which were chosen from 8 for a low energy and a wide gap. First the learned potential PET-MAD-S 1.6 quenched them from the melt at a median rate of about 60 K/ps, with springs to keep hot anions from pairing. r²SCAN, in an earlier build of our DFT code, then aged each by keeping whichever of over 100 local disturbances lowered it, and r²SCAN+rVV10 relaxed it to zero stress. This record uses 2 of them.", "check_against_measurements": "We found no measured energy of solution or charge level to check these against. Ten ions' bonds in silica, two silicate glasses and As₂Se₃ were a mean of 3.7% from those in X-ray absorption, and mostly too long, which missed our mark of 3%. The measured ions have compensating charges nearby, which these lack, and six are in a glass of another composition.", "known_errors": "Cells scatter by a median 0.14 eV, and in 10 trials another seed's first search moved the stablest energy by a mean of 0.15 eV (each about 6% of a typical one), and at worst by 0.65 eV. In cells four times as large, 9 energies at charge +1 moved by a mean of 0.02 eV (about 1%), 16 at +2 by 0.10 eV (2%), and 10 at higher charges by 0.25 eV (5%), and at worst by 0.53 eV. About a tenth of charged sites have a potential that is centred away from the guest, and can be further off. VASP's r²SCAN, at the same structures, differed from 21 energies of solution by a mean of 0.04 eV (1.5%). A search twice as hard found a site over 0.1 eV lower for 16 of 81 charges, and ended that much higher for 3. Real films have rarer and deeper sites, and other defects, than a few small cells do, and their density may differ.", "film_alone": {"atoms_in_a_cell": {"O": 63, "Sr": 21, "Ti": 21}, "density_g_per_cm3": 4.22, "r²SCAN_permittivity_at_Γ_as_a_median_of_three_cells": {"static": 15.32, "optical": 3.8}, "gap_at_Γ_eV": {"r²SCAN": 3.57, "r²SCAN+rVV10": 3.56, "PBEsol": 3.17, "HSE06": 4.8, "DD-PBE0": 5.67}}, "definitions": "An energy of solution is that of moving one atom from its own crystal (fcc Ag, relaxed in each semilocal method on a dense mesh), or from the vacuum, to the lowest site found in a cell. Any electrons go to or from the middle of that method's gap. A real contact sets another Fermi level, and each eV higher adds the charge × 1 eV, so a negative energy needn't mean that the metal dissolves. A charge is the whole cell's, and needn't be the guest's oxidation state. Its images are corrected by Kumagai and Oba's scheme. Charges from −1 to +2 were tried. A learned potential relaxed over 100 starts in a cell, in its voids and its bonds, and at each charge r²SCAN relaxed the lowest few and some others. In cell 1 r²SCAN also started from low sites found there for Ir, Na and Zn. In cell 2 r²SCAN also started from low sites found there for Ir, W and Co. The guest replaces no atom, so a slow reaction with the film could end lower. A charge has values only if r²SCAN leaves no loose electron, hole or spin in the film in at least half of the cells, though the film's own bonds may take up or give a pair of electrons. A level under 0 or over the gap lies in a band. Two of the film's atoms count as bonded up to 0.33 Å over their covalent radii's sum, unless both are Si, Ge, B or P and they share two or more N, O or C neighbours. A bond is listed as broken or made only if their distance also changes by over 0.5 Å, and a metal's contacts with metals, Si or Ge aren't listed.", "stablest_charge_at_mid-gap": {"r²SCAN": "+1", "r²SCAN+rVV10": "+1", "PBEsol": "+1", "HSE06": "+1", "DD-PBE0": "+1"}, "its_mean_energy_of_solution_eV": {"from_its_crystal": {"r²SCAN": 0.96, "r²SCAN+rVV10": 0.84, "PBEsol": 1.22}, "from_the_free_atom": {"r²SCAN": -1.92, "r²SCAN+rVV10": -2.33, "PBEsol": -1.87, "HSE06": -1.35, "DD-PBE0": -1.4}}, "references'_moments_μB": {"the_free_atom": 1.0}, "mean_charge_levels_over_the_valence_edge_eV": {"r²SCAN": {"+2/+1": 0.67, "+1/−1": 2.98}, "r²SCAN+rVV10": {"+2/+1": 0.66, "+1/−1": 2.96}, "PBEsol": {"+2/+1": 0.58, "+1/−1": 2.57}, "HSE06": {"+2/+1": 1.29, "+1/−1": 3.74}, "DD-PBE0": {"+2/+1": 1.71, "+1/−1": 4.2}}, "methods_agree_on": {"the_stablest_charge": true, "the_sign_from_its_crystal": true, "the_sign_from_the_free_atom": true}, "by_charge": {"−1": {"mean_from_its_crystal_eV": {"r²SCAN": 3.35, "r²SCAN+rVV10": 3.2, "PBEsol": 3.18}, "mean_from_the_free_atom_eV": {"r²SCAN": 0.48, "r²SCAN+rVV10": 0.03, "PBEsol": 0.09, "HSE06": 1.33, "DD-PBE0": 1.33}, "r²SCAN_lowest_sites": {"cell 1": {"from_its_crystal_eV": 3.3, "charge_correction_in_that_eV": 0.15, "film's_bonds_changed": {"broken": {"Sr–O": 12, "Ti–O": 2}, "made": {"Sr–O": 9, "Ti–O": 2}}, "neighbours_Å": "Ti 2.80, Sr 3.27, Sr 3.40, Sr 3.41", "guest's_Bader_charge_e": -0.45, "cell's_moment_μB": 0, "highest_filled_level": {"over_the_film's_valence_edge_eV": 2.16, "share_on_the_guest": 0.43}, "atoms_within_3.6_Å_of_the_guest_xyz": "O -1.75 2.01 -0.63; Ti 1.78 -0.54 2.10; O 2.52 0.90 1.35; O -0.44 -2.98 -0.07; O 0.23 -1.66 2.78; Sr 2.15 2.37 -0.66; Ti -1.22 2.89 0.93; Sr -3.38 0.24 0.37; Sr 1.96 -2.75 -0.53; O 0.52 3.31 0.86; O -2.57 -2.13 0.97; O -1.28 -2.01 -2.56; Ti -2.15 -2.60 -0.93; Ti -0.89 -2.84 1.86; O 1.44 -1.80 -2.69"}, "cell 2": {"from_its_crystal_eV": 3.41, "charge_correction_in_that_eV": 0.15, "film's_bonds_changed": {"broken": {"Sr–O": 9, "Ti–O": 1}, "made": {"Sr–O": 7}}, "neighbours_Å": "O 2.21, Ti 2.69, Ti 2.86, Sr 3.00, Sr 3.41", "guest's_Bader_charge_e": -0.45, "cell's_moment_μB": 0, "highest_filled_level": {"over_the_film's_valence_edge_eV": 1.85, "share_on_the_guest": 0.38}, "atoms_within_3.6_Å_of_the_guest_xyz": "O 1.85 0.94 -0.75; Ti -1.89 -1.28 1.43; Ti 1.32 -1.46 2.08; O -0.29 -2.32 1.66; Sr -1.42 2.39 -1.13; O -0.02 1.39 -2.79; O 2.15 -2.27 0.69; O -2.77 0.36 1.61; O 2.42 0.13 2.28; Ti 1.68 1.81 -2.30; Sr -0.51 -0.89 -3.25; Sr 0.12 -3.44 -0.59; O -2.71 -2.21 0.19; O 0.07 -0.15 3.53; Sr 3.17 -1.09 -1.16"}}}, "+1": {"mean_from_its_crystal_eV": {"r²SCAN": 0.96, "r²SCAN+rVV10": 0.84, "PBEsol": 1.22}, "mean_from_the_free_atom_eV": {"r²SCAN": -1.92, "r²SCAN+rVV10": -2.33, "PBEsol": -1.87, "HSE06": -1.35, "DD-PBE0": -1.4}, "r²SCAN_lowest_sites": {"cell 1": {"from_its_crystal_eV": 0.78, "charge_correction_in_that_eV": 0.02, "film's_bonds_changed": {"broken": {"Sr–O": 10, "Ti–O": 2}, "made": {"Sr–O": 9, "Ti–O": 2}}, "neighbours_Å": "O 2.22, O 2.25, O 2.51", "guest's_Bader_charge_e": 0.58, "cell's_moment_μB": 0, "highest_filled_level": {"over_the_film's_valence_edge_eV": 0.04, "share_on_the_guest": 0.32}, "atoms_within_3.6_Å_of_the_guest_xyz": "O -1.03 1.96 -0.03; O -0.02 -2.18 0.54; O 2.07 0.50 1.32; O -0.96 -1.85 -1.99; O 1.67 -1.38 -2.02; Ti -1.80 -2.44 -0.36; Sr -3.12 0.34 0.96; O -2.28 -2.03 1.55; Ti -0.75 2.97 1.57; Sr 2.37 -2.51 0.06; Ti 2.11 -0.49 2.79; Sr 2.44 2.61 -0.18"}, "cell 2": {"from_its_crystal_eV": 1.13, "charge_correction_in_that_eV": 0.06, "film's_bonds_changed": "none", "neighbours_Å": "O 2.20, O 2.33, O 2.34, O 2.35", "guest's_Bader_charge_e": 0.6, "cell's_moment_μB": 0, "highest_filled_level": {"over_the_film's_valence_edge_eV": 0.25, "share_on_the_guest": 0.41}, "atoms_within_3.6_Å_of_the_guest_xyz": "O 0.28 1.95 -0.98; O -0.15 0.62 2.24; O 1.24 -1.60 1.17; O -1.11 -1.17 -1.72; O -2.62 -0.08 0.78; Ti 1.45 -0.29 2.43; Sr 0.41 0.55 -3.01; O 1.86 -1.53 -1.98; Ti -2.86 -0.64 -1.12; Sr -0.03 -3.16 -0.49; Ti -1.97 -0.15 2.66; O 2.92 0.55 1.84; Sr 3.38 -0.96 -0.06; O -2.91 0.95 -1.78; Sr -2.04 2.88 -0.50"}}}, "+2": {"mean_from_its_crystal_eV": {"r²SCAN": 2.07, "r²SCAN+rVV10": 1.96, "PBEsol": 2.23}, "mean_from_the_free_atom_eV": {"r²SCAN": -0.8, "r²SCAN+rVV10": -1.21, "PBEsol": -0.86, "HSE06": -0.23, "DD-PBE0": -0.27}, "r²SCAN_lowest_sites": {"cell 1": {"from_its_crystal_eV": 1.71, "charge_correction_in_that_eV": 0.22, "film's_bonds_changed": {"broken": {"Sr–O": 9}, "made": {"Sr–O": 6}}, "neighbours_Å": "O 2.14, O 2.15, O 2.17, O 2.18", "guest's_Bader_charge_e": 0.92, "cell's_moment_μB": 1.0, "guest's_Hirshfeld_moment_μB": 0.4, "highest_filled_level": {"over_the_film's_valence_edge_eV": 0.5, "share_on_the_guest": 0.34}, "lowest_empty_level": {"over_the_film's_valence_edge_eV": 1.47, "share_on_the_guest": 0.4}, "atoms_within_3.6_Å_of_the_guest_xyz": "O 0.05 -0.93 -1.93; O 1.94 -0.81 0.43; O -1.87 0.50 -1.00; O -0.11 0.87 2.00; Ti -1.43 0.19 -2.82; O -1.62 -1.67 2.24; Ti 2.02 -2.51 -0.33; O 0.44 -3.20 0.19; Ti -0.73 -0.42 3.15; Sr -1.62 -2.67 -1.12; Ti 1.61 -0.37 -3.12"}, "cell 2": {"from_its_crystal_eV": 2.42, "charge_correction_in_that_eV": 0.3, "film's_bonds_changed": "none", "neighbours_Å": "O 2.10, O 2.10, O 2.19, O 2.24, O 2.60", "guest's_Bader_charge_e": 0.91, "cell's_moment_μB": 1.0, "guest's_Hirshfeld_moment_μB": 0.39, "highest_filled_level": {"over_the_film's_valence_edge_eV": -0.08, "share_on_the_guest": 0.33}, "lowest_empty_level": {"over_the_film's_valence_edge_eV": 0.92, "share_on_the_guest": 0.39}, "atoms_within_3.6_Å_of_the_guest_xyz": "O -1.06 -1.26 1.29; O 0.74 -1.57 -1.18; O 0.89 1.15 -1.64; O -0.33 1.17 1.88; O 1.90 -0.68 1.63; Ti 0.45 -0.90 2.72; Ti 1.40 -0.49 -2.51; Ti -2.11 0.35 1.99; O -2.66 1.18 0.36; Sr -0.12 3.11 0.30"}}}}, "charges_with_no_value": {"0": "In r²SCAN an electron lies in the film, away from the guest, in most or all of the cells."}, "run_times": ["the guest's starting places, by geometry alone, 2 runs: 5 to 7 s each on 4 vCPUs (AMD EPYC 9755).", "relaxations with a learned potential, and not DFT, 16 runs (106 atoms): 8 to 18 s each on one shared H100.", "relaxations at each charge, in r²SCAN at the searches' cutoff, in our DFT code, 2 runs (106 atoms): 71 to 85 s each on one H100.", "relaxations at each charge, in r²SCAN at the searches' cutoff, in our DFT code, 6 runs (106 atoms): 169 to 685 s each on 4 vCPUs (AMD EPYC 9755).", "relaxations of the film with the guest taken out, in r²SCAN at the searches' cutoff, in our DFT code, 4 runs (105 atoms): 146 to 453 s each on 4 vCPUs (AMD EPYC 9755).", "single points in r²SCAN, with the search for lower states, in our DFT code, 3 runs (105 atoms): 118 to 228 s each on 8 vCPUs (AMD EPYC 9755).", "single points in r²SCAN, then r²SCAN+rVV10, then PBEsol, with the search for lower states, in our DFT code, 8 runs (105 to 106 atoms): 117 to 353 s each on 8 vCPUs (AMD EPYC, AMD EPYC 9755).", "single points in HSE06, then DD-PBE0, with the search for lower states, in our DFT code, 2 runs (105 atoms): 17 to 21 s each on one H200.", "single points in HSE06, then DD-PBE0, with the search for lower states, in our DFT code, 6 runs (106 atoms): 18 to 43 s each on one H100.", "the free atom in r²SCAN, in our DFT code (1 atoms): 19 s on 8 vCPUs (AMD EPYC).", "the free atom in r²SCAN+rVV10, in our DFT code (1 atoms): 20 s on 8 vCPUs (AMD EPYC).", "the free atom in PBEsol, in our DFT code (1 atoms): 10 s on 8 vCPUs (AMD EPYC).", "the free atom in HSE06, in our DFT code (1 atoms): 25 s on 8 vCPUs (AMD EPYC).", "the free atom in DD-PBE0, in our DFT code (1 atoms): 44 s on 8 vCPUs (Intel Xeon 6975P-C).", "the guest's own crystal, relaxed in r²SCAN, in our DFT code (1 atoms): 9 s on 8 vCPUs (AMD EPYC).", "the guest's own crystal, relaxed in r²SCAN+rVV10, in our DFT code (1 atoms): 10 s on 8 vCPUs (AMD EPYC).", "the guest's own crystal, relaxed in PBEsol, in our DFT code (1 atoms): 7 s on 8 vCPUs (AMD EPYC)."]}